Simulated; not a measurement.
{"formula": "Sc8PSe3S3", "space_group": "R-3m", "property": "plasma frequency and Fermi velocity", "method": {"name": "r²SCAN", "program": "The DFT code and BoltzTraP2 26.3.1", "known_error": "In our tests on 28 metals, its plasma frequencies missed the measured ones by 13% in the median and were mostly too high, most of all in the magnets Fe and FeSn, at 1.7 and 2.6 times the measured."}, "notes": ["BoltzTraP2 interpolated the bands from 515 irreducible k-points. The sums over the Fermi surface are at 300 K, without spin–orbit coupling. The plasma frequency is Drude's, unscreened. All electrons are taken to have one mean free path λ, which isn't calculated. Correlations that make electrons heavier are left out."], "values": {"plasma_frequency_eV": 2.59, "rms_fermi_velocity_1e5_m_per_s": 3.28, "resistivity_times_mean_free_path_1e-16_ohm_m2": 27.3, "lowest_plasma_frequency_eV": 1.94, "highest_plasma_frequency_eV": 2.86, "resistivity_times_mean_free_path_along_best_axis_1e-16_ohm_m2": 22.4, "resistivity_times_mean_free_path_along_worst_axis_1e-16_ohm_m2": 48.7}, "structure": {"cell": {"a": 7.458, "c": 18.552}, "sites": [["Sc", "6c", 0, 0, 0.2599], ["Sc", "18h", 0.1656, 0.8344, 0.0759], ["P", "3a", 0, 0, 0], ["Se", "9d", 0.5, 0, 0.5], ["S", "9e", 0.5, 0, 0]], "relaxed_in": "r²SCAN", "starting_structure": "a calculated one from the Alexandria database"}, "ground_state": {"method": "r²SCAN", "program": "dft", "energy_above_hull_meV_per_atom": 39, "magnetic_order": "none"}, "notes_on_the_results": {"notes": ["The plasma frequency is 2.86 eV in the ab plane and 1.94 along c, with a root mean square of 2.59. On their own k-mesh, these sums have 0.47 states per eV and atom at the Fermi level.", "The resistivity times λ is 22.4 × 10⁻¹⁶ Ω m² in the ab plane and 48.7 along c, with a harmonic mean of 27.3."]}, "run_times": {"this_property": ["r²SCAN single point with band energies, 7 runs (15 atoms, 196 k-points): from 6 s (bands at 40 k-points) to 31 s (bands at 320 k-points) on 16 vCPUs (AMD EPYC), summing to 2.6 min.", "BoltzTraP2, band interpolation and Boltzmann transport, 4 runs (15 atoms): from 3 s (5 bands, 40 irreducible k-points) to 5 s (6 bands, 515 irreducible k-points) on 4 vCPUs (AMD EPYC), summing to 15 s.", "Together these used 42 vCPU-minutes."]}}